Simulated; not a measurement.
{"material": "amorphous SiO₂/largely crystalline HfO₂ with an oxide layer of 50% Ac and 50% Ce, at 3.6×10¹⁴ cations/cm²", "family": "thinner and thicker dipole layers between amorphous silica and largely crystalline hafnia", "design": {"dopant": "Ce", "codopant": "Ac", "share": 50, "cations": 4}, "added_cations_1e14_per_cm2": {"Ac": 1.81, "Ce": 1.81}, "method": "Learned potentials made this structure. NEP89 quenched the two films, and PET-MAD relaxed them, and then, with every mass set to 25 u, melted the middle of the stack at 5000 K, held it at 3200 K for 4.5 ps, cooled it to 1400 K in 9 ps and then to 100 K, and relaxed it. r²SCAN at 500 eV (PAW, Γ point, dipole correction) then relaxed it for up to 12 steps, towards 0.12 eV/Å. Atoms tagged 0 stayed where the potentials put them, and those tagged 2 moved as one body. The undoped stacks' and crystalline oxides' values were calculated beforehand in the DFT code, with the same PAW files. A threshold shift is the vacuum step of a blank, which is the same stack with a layer of HfO₂, less this stack's. The blank's layer has as many cations as this one. What HSE06 adds to the blank is taken from a blank with eight. No cell was tested for whether bonds still join the silica to the hafnia.", "check_against_measurements": "At this dose the method failed its check. With La, Al and Y, mean shifts from the blank were 0.165 V off, where predicting no shift gives 0.166, though the three came out in the measured order. From the stack with no layer, which wasn't the check's zero, they were 0.05 V off. The measured values were interpolated or scaled from other doses, and the other elements and quantities are unchecked at this one. No measured shift was compared for Ac. No measured shift was compared for Ce.", "limits": "There is no silicon channel, gate metal or fixed charge, and the layer was put at the interface by hand. The potentials have no explicit long-range electrostatics. PET-MAD's energies favour large dipoles more than r²SCAN's do, so it probably exaggerates differences between layers. The slab's free faces can set its gap. The melt's height is fixed by an assumed volume for each oxide, which the added thickness mostly repeats.", "note": "This is one small glass. Its step scatters from glass to glass by 0.6 to 1.2 V, depending on the layer, so only the mean of many is a prediction. A state's shares are as the DFT code divides it among the atoms, and another division would give other shares.", "zero_of_the_shifts": "The blank only adds HfO₂ to HfO₂, which should shift nothing, yet its vacuum step lies 0.21 ± 0.05 V from that of the stack with no layer, for an unknown cause. So the zero of these shifts is unsure by about that much, and those from the blank were mostly more negative than the measured ones.", "threshold_shift_of_all_cells_V": {"mean": -0.385, "standard_error": 0.079, "cells": 124, "mean_from_the_stack_with_no_layer": -0.179}, "r2SCAN": {"vacuum_step_hafnia_less_silica_eV": -0.851, "slab_gap_eV": 1.622, "highest_filled_state_shares": {"O": 0.94, "Si": 0.0, "Hf": 0.03, "Ac": 0.02, "Ce": 0.01}, "lowest_empty_state_shares": {"O": 0.04, "Si": 0.0, "Hf": 0.0, "Ac": 0.0, "Ce": 0.96}, "threshold_shift_V": 0.192, "largest_force_left_eV_per_angstrom": 2.976, "dopants": {"Ac": {"effective_coordination_number": 6.37, "oxygen_bond_angstrom": 2.578, "share_of_its_oxygens_on_Si": 0.5, "share_of_its_oxygens_on_Hf": 0.57}, "Ce": {"effective_coordination_number": 4.42, "oxygen_bond_angstrom": 2.218, "share_of_its_oxygens_on_Si": 0.8, "share_of_its_oxygens_on_Hf": 0.3}}, "Si_O_Si_bridges": 41, "oxygens_on_one_Si": 15, "O_O_bonds": 0}, "structure_from_the_learned_potentials": {"cell_angstrom": [10.5, 10.5, 28.0], "elements": "O O Si O O Si O O O O Si Si O Si O O Si Si Si O Si O O O Si Si O O O O Si Si O O O O Si O O O O O Si O Si Si O Si O O O O Si O O O O O O O O Si O Si Si Si O O Si O O O O O Hf O O O O O O Hf Hf Hf Hf O Hf Hf O O O O O O O Hf O Hf O O O O O O Hf O Hf Hf O O Hf O Hf O O O O O Hf Hf Hf O O Hf O O O Hf O O O Hf Hf O O Hf O O O O Hf Hf O O O Ac O O Ce Ce Ac O O O O", "tags": "10011100110111100111001010010100011010000001010000110001011001111111010121122121211112211111222221211221122211222122111111112222111221221211222211111111111", "positions_angstrom": [[9.333, 5.517, 10.982], [4.109, 6.675, 7.352], [1.584, 4.051, 7.875], [9.246, 8.702, 11.942], [8.368, 5.748, 13.259], [1.108, 3.294, 12.721], [2.352, 7.379, 5.598], [8.678, 5.124, 7.492], [2.888, 2.043, 9.815], [8.85, 3.093, 9.541], [1.629, 8.667, 6.319], [8.088, 4.958, 11.878], [4.351, 6.586, 10.583], [1.448, 8.939, 9.47], [6.105, 10.31, 12.624], [1.655, 8.47, 7.945], [7.398, 9.168, 8.408], [1.087, 8.44, 15.271], [0.057, 9.554, 17.798], [9.332, 9.394, 19.007], [3.836, 0.393, 6.176], [2.869, 3.189, 7.407], [2.633, 6.619, 12.687], [0.127, 3.354, 7.71], [3.265, 7.436, 11.466], [7.943, 5.652, 6.128], [7.91, 9.407, 5.308], [10.475, 9.528, 9.79], [6.96, 10.434, 7.488], [1.857, 7.75, 10.554], [5.672, 6.67, 7.771], [6.789, 10.482, 5.867], [5.194, 10.15, 5.626], [2.512, 10.082, 9.698], [4.005, 8.8, 11.868], [5.534, 3.272, 6.533], [9.17, 9.764, 10.761], [0.074, 8.82, 5.831], [6.182, 8.06, 8.467], [6.534, 6.389, 6.44], [7.602, 4.289, 5.255], [2.514, 9.981, 5.925], [3.943, 3.288, 6.177], [4.782, 0.404, 10.466], [9.007, 8.393, 6.034], [4.603, 10.311, 12.008], [3.984, 0.674, 7.782], [2.973, 6.073, 6.346], [8.116, 2.613, 7.158], [3.692, 1.853, 5.423], [0.189, 2.79, 11.485], [1.911, 4.362, 9.471], [9.042, 3.619, 8.006], [3.614, 4.779, 5.523], [7.008, 1.477, 5.222], [4.489, 3.995, 10.38], [8.846, 6.849, 5.481], [0.71, 4.714, 13.38], [1.287, 2.168, 13.882], [8.65, 8.45, 7.632], [5.913, 5.393, 8.739], [3.614, 0.689, 9.375], [9.006, 0.863, 11.248], [9.184, 2.482, 11.006], [2.946, 3.517, 10.416], [5.356, 5.342, 10.282], [6.604, 5.322, 11.308], [3.674, 0.642, 13.034], [7.038, 2.917, 5.992], [7.825, 9.59, 9.87], [1.665, 5.462, 7.097], [2.558, 3.57, 11.993], [0.525, 6.024, 22.771], [1.365, 4.285, 16.957], [5.309, 2.684, 16.721], [8.165, 7.766, 20.762], [5.445, 0.77, 20.958], [8.17, 3.29, 12.025], [8.209, 2.514, 22.717], [4.425, 0.648, 16.999], [0.52, 2.524, 22.776], [2.716, 1.077, 14.756], [2.445, 7.799, 18.741], [7.894, 4.192, 18.534], [5.265, 6.028, 17.384], [0.518, 9.527, 22.778], [6.917, 4.265, 22.344], [7.975, 7.589, 18.545], [6.843, 9.701, 18.595], [0.509, 7.909, 18.111], [0.24, 7.91, 13.975], [4.049, 6.002, 19.123], [8.165, 4.263, 20.759], [8.209, 9.51, 22.723], [5.444, 4.27, 20.954], [1.667, 7.776, 22.348], [0.194, 0.772, 20.96], [5.17, 9.366, 17.546], [2.915, 7.781, 20.762], [9.38, 4.162, 17.164], [6.426, 7.776, 17.102], [8.165, 0.762, 20.764], [5.444, 7.773, 20.956], [6.881, 2.254, 18.256], [0.248, 2.577, 17.51], [0.192, 7.775, 20.962], [4.329, 2.521, 21.243], [6.916, 7.766, 22.347], [6.619, 1.886, 15.406], [8.859, 6.98, 16.799], [1.665, 0.775, 22.352], [8.214, 6.01, 22.717], [9.58, 2.519, 21.246], [6.789, 5.987, 18.867], [5.768, 2.518, 22.771], [2.96, 9.526, 22.722], [1.843, 1.455, 16.726], [4.126, 2.584, 18.941], [2.743, 4.294, 18.639], [0.096, 5.971, 17.388], [2.873, 0.978, 18.499], [9.785, 0.689, 17.483], [7.423, 9.581, 15.024], [8.131, 0.787, 18.707], [2.916, 4.273, 20.758], [2.966, 6.025, 22.712], [2.963, 2.528, 22.72], [9.582, 6.019, 21.245], [3.992, 9.593, 19.136], [9.311, 5.967, 19.108], [2.264, 9.522, 14.994], [9.578, 9.522, 21.249], [6.914, 0.765, 22.349], [6.507, 4.38, 16.988], [5.772, 6.019, 22.768], [4.332, 6.022, 21.24], [1.514, 9.927, 18.526], [0.194, 4.27, 20.96], [3.978, 4.439, 17.044], [1.534, 2.567, 19.009], [1.67, 4.272, 22.346], [4.328, 9.522, 21.247], [5.767, 9.518, 22.775], [2.915, 0.779, 20.765], [10.497, 9.27, 16.175], [7.386, 7.197, 14.852], [9.3, 2.56, 19.148], [1.563, 5.938, 18.872], [0.053, 6.74, 12.286], [7.441, 0.706, 13.953], [2.973, 5.205, 14.77], [5.153, 6.201, 15.302], [3.939, 2.638, 15.186], [1.465, 6.938, 15.938], [3.846, 7.817, 17.286]]}, "structure_after_r2SCAN": {"cell_angstrom": [10.5, 10.5, 28.0], "elements": "O O Si O O Si O O O O Si Si O Si O O Si Si Si O Si O O O Si Si O O O O Si Si O O O O Si O O O O O Si O Si Si O Si O O O O Si O O O O O O O O Si O Si Si Si O O Si O O O O O Hf O O O O O O Hf Hf Hf Hf O Hf Hf O O O O O O O Hf O Hf O O O O O O Hf O Hf Hf O O Hf O Hf O O O O O Hf Hf Hf O O Hf O O O Hf O O O Hf Hf O O Hf O O O O Hf Hf O O O Ac O O Ce Ce Ac O O O O", "tags": "10011100110111100111001010010100011010000001010000110001011001111111010121122121211112211111222221211221122211222122111111112222111221221211222211111111111", "positions_angstrom": [[9.433, 5.616, 10.895], [4.109, 6.675, 7.352], [1.584, 4.051, 7.875], [9.095, 8.769, 11.994], [8.442, 6.018, 13.163], [1.099, 3.326, 12.633], [2.352, 7.379, 5.598], [8.678, 5.124, 7.492], [3.234, 2.115, 9.87], [8.82, 3.128, 9.535], [1.629, 8.667, 6.319], [8.18, 5.141, 11.83], [4.458, 6.816, 10.489], [1.356, 9.062, 9.428], [6.229, 9.626, 12.414], [1.655, 8.47, 7.945], [7.398, 9.168, 8.408], [1.387, 8.851, 14.692], [0.287, 9.951, 17.228], [9.563, 9.771, 18.443], [3.836, 0.393, 6.176], [2.869, 3.189, 7.407], [2.546, 6.481, 12.333], [0.127, 3.354, 7.71], [3.183, 7.48, 11.281], [7.943, 5.652, 6.128], [7.91, 9.407, 5.308], [10.402, 9.583, 9.852], [6.96, 10.434, 7.488], [1.837, 7.827, 10.386], [5.672, 6.67, 7.771], [6.789, 10.482, 5.867], [5.194, 10.15, 5.626], [2.325, 10.297, 9.649], [3.713, 8.848, 11.955], [5.534, 3.272, 6.533], [9.064, 9.822, 10.816], [0.074, 8.82, 5.831], [6.182, 8.06, 8.467], [6.534, 6.389, 6.44], [7.602, 4.289, 5.255], [2.514, 9.981, 5.925], [3.943, 3.288, 6.177], [4.848, 0.105, 10.308], [9.007, 8.393, 6.034], [4.775, 10.083, 11.86], [3.984, 0.674, 7.782], [2.973, 6.073, 6.346], [8.116, 2.613, 7.158], [3.692, 1.853, 5.423], [0.163, 2.736, 11.456], [1.966, 4.344, 9.454], [9.042, 3.619, 8.006], [3.614, 4.779, 5.523], [7.008, 1.477, 5.222], [4.539, 4.202, 10.548], [8.846, 6.849, 5.481], [0.619, 4.743, 13.241], [1.498, 2.238, 13.755], [8.65, 8.45, 7.632], [5.913, 5.393, 8.739], [3.64, 0.664, 9.357], [8.826, 0.942, 11.236], [9.127, 2.539, 11.013], [3.048, 3.598, 10.416], [5.418, 5.511, 10.29], [6.685, 5.544, 11.282], [4.359, 0.884, 12.784], [7.038, 2.917, 5.992], [7.785, 9.601, 9.865], [1.665, 5.462, 7.097], [2.548, 3.657, 11.943], [0.744, 6.431, 22.235], [1.594, 4.653, 16.417], [5.529, 3.076, 16.491], [8.384, 8.172, 20.226], [5.663, 1.177, 20.422], [8.172, 3.465, 11.992], [8.428, 2.92, 22.181], [4.495, 1.066, 16.535], [0.738, 2.931, 22.24], [3.054, 1.334, 14.592], [2.69, 8.249, 18.217], [8.146, 4.648, 18.043], [5.495, 6.401, 16.884], [0.736, 9.934, 22.242], [7.136, 4.671, 21.808], [8.2, 8.018, 17.953], [7.053, 10.128, 17.959], [0.783, 8.315, 17.484], [0.791, 8.575, 13.219], [4.274, 6.393, 18.602], [8.384, 4.669, 20.223], [8.428, 9.917, 22.187], [5.663, 4.676, 20.418], [1.886, 8.182, 21.812], [0.413, 1.179, 20.424], [5.386, 9.726, 16.875], [3.134, 8.188, 20.226], [9.598, 4.572, 16.647], [6.63, 8.123, 16.551], [8.384, 1.168, 20.228], [5.663, 8.18, 20.42], [7.055, 2.673, 17.932], [0.44, 2.989, 17.0], [0.411, 8.181, 20.426], [4.548, 2.927, 20.707], [7.134, 8.172, 21.811], [7.038, 2.273, 15.253], [9.093, 7.464, 16.24], [1.884, 1.181, 21.816], [8.433, 6.416, 22.181], [9.799, 2.926, 20.71], [7.019, 6.414, 18.36], [5.987, 2.925, 22.235], [3.179, 9.933, 22.186], [2.086, 1.856, 16.284], [4.349, 2.968, 18.457], [2.91, 4.711, 18.136], [0.292, 6.394, 16.794], [3.077, 1.335, 18.066], [10.033, 1.077, 16.962], [6.444, 10.25, 15.017], [8.34, 1.185, 18.166], [3.135, 4.68, 20.222], [3.184, 6.432, 22.176], [3.182, 2.935, 22.184], [9.801, 6.426, 20.709], [4.184, 9.979, 18.605], [9.536, 6.391, 18.552], [2.689, 9.82, 14.626], [9.797, 9.928, 20.713], [7.133, 1.172, 21.813], [6.717, 4.749, 16.565], [5.991, 6.425, 22.232], [4.551, 6.428, 20.704], [1.704, 10.327, 18.039], [0.413, 4.676, 20.424], [4.209, 4.731, 16.579], [1.732, 2.988, 18.502], [1.889, 4.679, 21.81], [4.547, 9.929, 20.711], [5.986, 9.925, 22.239], [3.134, 1.186, 20.229], [10.819, 9.738, 15.578], [7.19, 7.865, 14.099], [9.524, 2.961, 18.609], [1.79, 6.364, 18.272], [0.126, 6.826, 12.308], [6.516, 1.203, 13.554], [3.18, 5.253, 14.367], [5.28, 6.508, 14.804], [4.419, 2.863, 14.642], [1.482, 7.246, 15.197], [4.037, 8.186, 16.745]]}, "run_times": ["melt and quench of 2 cells with the learned potential PET-MAD, 64 runs (155 atoms): 1,849 to 4,348 s each on 4 vCPUs (AMD EPYC, Intel Xeon).", "r²SCAN relaxation, 128 runs (155 atoms): 403 to 8,822 s each on 16 vCPUs (AMD EPYC, Intel Xeon).", "HSE06 single point, 4 runs (155 atoms): 722 to 1,228 s each on 16 vCPUs (AMD EPYC, Intel Xeon)."]}